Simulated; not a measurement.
{"formula": "K2Zn(CN)4", "space_group": "Fd-3m", "property": "relaxed structure and ground state", "method": {"name": "rev-vdW-DF2", "program": "VASP 6.6.1", "in_general": "The crystal is relaxed with density functional theory in VASP, a plane-wave PAW code, using rev-vdW-DF2, a nonlocal van der Waals functional, with spin. DFT starts from a learned potential's guess (PET-MAD or PET-OMat) where that lies near the starting structure, and from the starting structure too where the guess goes far. A few collinear magnetic orders are tried wherever a moment survives, and the relaxation keeps the starting symmetry unless such an order lowers it. All this is at 0 K, for perfectly ordered crystals, without zero-point energy, spin–orbit coupling or a Hubbard U. VASP gives the energies, forces and stresses, and our own optimiser moves the atoms and the cell, with the stress corrected for the finite cutoff."}, "values": {"volume_Å3_per_atom": 22.18, "density_g_per_cm3": 1.69, "formation_energy_eV_per_atom": -0.164, "band_gap_eV": 6.0, "least_direct_gap_eV": 6.07, "magnetic_order": "none"}, "structure": {"origin_choice": 2, "cell": {"a": 12.498}, "sites": [["K", "16c", 0, 0, 0], ["Zn", "8b", 0.375, 0.375, 0.375], ["C", "32e", 0.2826, 0.2826, 0.2826], ["N", "32e", 0.2286, 0.2286, 0.2286]], "relaxed_in": "rev-vdW-DF2", "starting_structure": "a calculated one from the Materials Project", "before_relaxation": {"space_group": "Fd-3m", "origin_choice": 2, "cell": {"a": 12.698}, "sites": [["K", "16c", 0, 0, 0], ["Zn", "8b", 0.375, 0.375, 0.375], ["C", "32e", 0.2835, 0.2835, 0.2835], ["N", "32e", 0.2301, 0.2301, 0.2301]]}}, "notes_on_the_results": {"notes": ["Relaxed K₂Zn(CN)₄: space group Fd-3m, 22 atoms in the primitive cell, 22.18 Å³ per atom, 1.69 g/cm³", "Neighbours: K has 6 N at 2.88 Å [KN₆ octahedron, angles 79 to 101°]. Zn has 4 C at 2.00 Å [ZnC₄ tetrahedron]. C has 1 N at 1.17 Å and 1 Zn at 2.00 Å (N–C–Zn 180°). N has 1 C at 1.17 Å and 3 K at 2.88 Å.", "Formation energy: −0.164 eV per atom, from bcc K (space group Im-3m), hcp Zn (space group P6_3/mmc), graphite (space group P6_3/mmc) and N₂ molecules.", "Magnetism: no moments survive from a start with parallel spins.", "Band gap (rev-vdW-DF2): 6.00 eV, indirect, from X to Γ. The least direct gap is 6.07 eV, at X."]}, "run_times": {"this_calculation": ["The learned potential PET-MAD, first guess at the structure, which DFT may not use (22 atoms): 9 s on 4 vCPUs (AMD EPYC).", "VASP, rev-vdW-DF2 single point, 2 runs (22 atoms): 59 s (2×2×2 k-mesh, spin-polarised, light settings) and 3.4 min (4×4×4 k-mesh) on 32 vCPUs (AMD EPYC).", "The learned potential PET-OMat, finite-difference Hessian to precondition DFT's relaxation (22 atoms): 17 s on 4 vCPUs (AMD EPYC).", "VASP, rev-vdW-DF2 relaxation (22 atoms, 2×2×2 k-mesh, 4 steps): 3.0 min on 32 vCPUs (AMD EPYC).", "VASP, rev-vdW-DF2 single point with band energies (22 atoms, 3×3×3 k-mesh, bands at 51 k-points): 3.4 min on 32 vCPUs (AMD EPYC).", "Together these used 5.8 vCPU-hours."]}}